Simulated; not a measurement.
{"formula": "Ti2N", "space_group": "I4_1/amd", "property": "vacancy", "of": {"defect": "N vacancy", "charge": 0}, "method": {"name": "r²SCAN supercell, relaxed in a fixed cell", "program": "dft", "known_error": "In 25 pure metals the vacancy's energy was 0.3 eV from the measured one on average and up to 1.1 eV off; no alloy or metallic compound was checked, and of magnetic compounds only two oxides, whose O vacancies were 0.3 and 0.9 eV too high."}, "notes": ["It is in a supercell of 72 atoms that repeats every 9.8 Å.", "In the compound the chemical potential of N is at most its element's, and wherever it is lower, the vacancy costs less by as much.", "The remaining notes are on the crystal's structure and ground state.", "A real form can lie above another if it is made at high pressure or temperature. DFT can also misrank two forms, as r²SCAN puts rutile above anatase, and hcp Co above bcc."], "caution": "The crystal's structure or ground state is in some doubt; see the notes after the results.", "structure": {"origin_choice": 2, "cell": {"a": 4.128, "c": 8.856}, "sites": [["Ti", "8e", 0, 0.25, 0.1061], ["N", "4a", 0, 0.75, 0.125]], "relaxed_in": "r²SCAN", "starting_structure": "a measured one from the Crystallography Open Database"}, "values": {"formation_energy_with_its_atom_put_in_its_element_eV": 4.86, "the_same_with_no_atom_moved_eV": 4.96, "element_as": "N₂ molecules", "change_of_net_moment_muB": 0.0}, "ground_state": {"method": "r²SCAN", "program": "dft", "energy_above_hull_meV_per_atom": 16, "magnetic_order": "none"}, "notes_on_the_results": {"notes": ["Relaxing moves the nearest atoms: 6 Ti by 0.02 Å outwards on average.", "A learned potential (PET-OMat) gave DFT its first guess, and found no other low minimum by pushing the atoms around this vacancy.", "The remaining notes are on the crystal's structure and ground state.", "The crystal lies 16 meV per atom above another structure of this formula, a measured one (COD 1100031) in space group P4_2/mnm."]}, "run_times": {"this_property": ["The learned potential PET-OMat, relaxations of a supercell with a vacancy (71 atoms, 1 defect position): 39 s on 16 vCPUs (AMD EPYC).", "r²SCAN relaxation in a fixed cell, 2 runs (3×3×3 k-mesh, 4 steps): 94 s (72 atoms) and 1.8 min (71 atoms) on 16 vCPUs (AMD EPYC).", "r²SCAN single point, 4 runs: from 13 s (6 atoms, 2,160 k-points) to 5.2 min (71 atoms, 180 k-points) on 16 vCPUs (AMD EPYC), summing to 12 min.", "r²SCAN single point, 2 runs: 6 s (6 atoms, 324 k-points) and 1.9 min (71 atoms, 3×3×3 k-mesh) on 4 vCPUs (AMD EPYC).", "Together these used 4.4 vCPU-hours.", "Its runs, timed or not, include those on the perfect crystal, but not any shared ones behind its element's energy."]}}